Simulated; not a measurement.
{"reaction": "MoO2(NMe2)2 → MoO2(NMe2) + NMe2", "what": "Loss of NMe2 from bis(dimethylamido)dioxomolybdenum as a radical, in the gas", "ligands": {"NMe2": "dimethylamido"}, "about": "Each species is calculated as one uncharged molecule in vacuum, in its lowest form found, whatever its form in a real solid, liquid or vapour. Molecules are chosen to fill series, and some have never been made.", "series": ["Loss of NMe2 from MO2(NMe2)2 as a radical, in the gas", "Loss of X from MoO2X2 as a radical, in the gas"], "method": {"program": "The DFT code, in Gaussian basis sets, with all electrons and scalar relativity (X2C).", "structures": "Shapes, conformers and spins were searched with the learned potential OrbMol-v2. The lowest few of each spin were then relaxed in PBE0-D3(BJ), which also gave the harmonic vibrations. That used x2c-TZVPPall on C and H, and the energies' basis on other atoms.", "energies": "Single points on those structures, each with a search for lower electronic states, in x2c-TZVPPall (quadruple zeta from K on) with added diffuse functions, and with no counterpoise correction. Open shells are unrestricted, and so is a singlet where that lowers it. Each species has the spin that is lowest in ωB97M-V, which is the main method. ωB97M(2) is a double hybrid. Its second-order term can fail badly for a partly filled d shell, above all in the first row.", "CCSD(T)": "On restricted Hartree–Fock orbitals, in x2c-TZVPPall, plus MP2's change on going to x2c-QZVPPall with added diffuse functions. Hf to Hg instead have cc-pwCVTZ-PP and cc-pwCVQZ-PP, with core potentials. The valence is correlated, with any shells just under it, and the rest is frozen. It isn't extrapolated to a complete basis.", "thermal_terms": "An ideal gas at 1 bar, of rigid rotors with PBE0-D3(BJ)'s unscaled harmonic vibrations. The entropy of modes under about 100 cm⁻¹ is damped by Grimme's formula. Only one conformer counts, so entropies and free energies of floppy molecules are rough. All the methods share these terms, and the spin–orbit shift.", "charges_and_bond_orders": "Intrinsic charges and spin populations come from the DFT code's own form of intrinsic atomic orbitals, and bond orders are Wiberg–Mayer indices in similar orbitals.", "spin_orbit_coupling": "Its shift is that of self-consistent two-component PBE0, in a triple-zeta basis with spin–orbit core potentials on heavy atoms. A light degenerate radical has its first-order lowering instead, and a free F, Cl or Br atom has its hydride's shift plus that lowering (an atom's from the DFT code's built-in PBE atom)."}, "check_against_measurements": "This reaction counts as unchecked, as the check had too few cases like it. On 30 measured transition metals' bond enthalpies (nearly all to F, Cl or methyl, and none of them to Zr or Hf), ωB97M-V is off by a mean of 18 kJ/mol (4.8%), and passes the marks that were set beforehand.", "check_of_the_search": "Of 139 random reactions that were searched again, with 2.5 times the effort and other random starts, 0 of 263 species and 2 of 32 saddles came out over 4 kJ/mol lower. The largest fall in a barrier was 41 kJ/mol (13%). The reaction enthalpies moved by a mean of 0.1 kJ/mol (0.04%). That leaves out 1 whose repeat hadn't ended.", "products_less_reactants": {"enthalpy_at_298_K_kJ_per_mol": {"ωB97M-V": 317.4, "PBE0-D3(BJ)": 320.4, "r²SCAN-D4": 319.2, "ωB97M(2)": 333.5, "CCSD(T)": 329.8}, "agreement": "The 5 values agree on its sign. They span 16 kJ/mol, or 5% of ωB97M-V's.", "its_parts_kJ_per_mol": {"ωB97M-V electronic energy": 329.2, "spin–orbit shift": -0.1, "PBE0-D3(BJ) zero-point energy": -13.6, "heating to 298 K": 1.9}, "PBE0-D3(BJ)_entropy_at_298_K_J_per_mol_K": 200, "ωB97M-V_Gibbs_energy_at_1_bar_kJ_per_mol": {"298 K": 258, "500 K": 217, "700 K": 177}, "D3(BJ)_dispersion's_part_of_PBE0's_value_kJ_per_mol": 17.1}, "the_broken_bond_in_PBE0-D3(BJ)": {"ligand": "NMe2", "distances_Å": {"Mo–N": 1.933}, "bond_order": 0.91, "relaxed_force_constant_N_per_m": 378, "ligand's_intrinsic_charge_e": -0.22, "ligand's_Bader_charge_e": -0.38, "electronic_energy_to_part_the_unrelaxed_fragments_kJ_per_mol": 353, "their_relaxation_afterwards_kJ_per_mol": {"the rest": -19, "the ligand": -2}}, "ceilings_on_the_rate": {"method": "A rough ceiling, as no path was searched: the equilibrium constant, times the rate at which the two products would rejoin if every collision of hard spheres 5 Å across did so, and at most kT/h. A barrier to rejoining, a change of spin or the need to line up makes the real rate lower, perhaps by powers of ten. It's the forward rate alone, in the high-pressure limit, so a small molecule at a reactor's pressure can be far slower, and a surface far faster. The rates aren't checked against measurements, and an error of 10 kJ/mol changes one 8-fold at 300 °C. The methods share their entropies, whose error can be tenfold too, and isn't in the spread.", "200 °C": {"log10_of_the_rate_per_s": {"ωB97M-V": -14.7, "PBE0-D3(BJ)": -15.1, "r²SCAN-D4": -14.9, "ωB97M(2)": -16.5, "CCSD(T)": -16.1}, "spread_across_methods_in_powers_of_ten": 1.8, "in_ωB97M-V": {"set_by": "the products' parting", "ΔH_kJ_per_mol": 316, "log10_of_the_prefactor_of_exp(−ΔH/RT)_per_s": 20.1}}, "300 °C": {"log10_of_the_rate_per_s": {"ωB97M-V": -8.6, "PBE0-D3(BJ)": -8.9, "r²SCAN-D4": -8.8, "ωB97M(2)": -10.1, "CCSD(T)": -9.8}, "spread_across_methods_in_powers_of_ten": 1.5, "in_ωB97M-V": {"set_by": "the products' parting", "ΔH_kJ_per_mol": 315, "log10_of_the_prefactor_of_exp(−ΔH/RT)_per_s": 20.0}}, "400 °C": {"log10_of_the_rate_per_s": {"ωB97M-V": -4.4, "PBE0-D3(BJ)": -4.6, "r²SCAN-D4": -4.5, "ωB97M(2)": -5.6, "CCSD(T)": -5.3}, "spread_across_methods_in_powers_of_ten": 1.2, "in_ωB97M-V": {"set_by": "the products' parting", "ΔH_kJ_per_mol": 314, "log10_of_the_prefactor_of_exp(−ΔH/RT)_per_s": 19.9}}}, "species": [{"species": "MoO2(NMe2)2", "name": "bis(dimethylamido)dioxomolybdenum", "formula": "C4H12MoN2O2", "spin": "singlet", "starts_relaxed": {"by the learned potential": 32, "by DFT, until clearly higher": 1}, "in_PBE0-D3(BJ)": {"bonds_to_the_centre": [{"ligand": "O", "count": 2, "distances_Å": {"Mo–O": 1.69}, "bond_order": 1.73, "relaxed_force_constant_N_per_m": 775, "ligand's_intrinsic_charge_e": -0.61}, {"ligand": "NMe2", "count": 2, "distances_Å": {"Mo–N": 1.933}, "bond_order": 0.91, "relaxed_force_constant_N_per_m": 378, "ligand's_intrinsic_charge_e": -0.22}], "angles_degrees": {"N–Mo–N": [109], "N–Mo–O": [108], "O–Mo–O": [116]}, "centre's_charge_e": {"intrinsic": 1.66, "Bader": 2.54}, "dipole_moment_D": 4.7, "highest_filled_level_eV": -6.52, "orbital_gap_eV": 5.05, "zero_point_energy_kJ_per_mol": 447.7, "entropy_at_298_K_J_per_mol_K": 458, "strongest_harmonic_infrared_bands_[cm⁻¹,km/mol]": [[583, 112], [990, 230], [1003, 427], [2997, 324], [3044, 118]], "atoms_Å": "Mo 0.000 0.000 0.000; O 0.717 -0.551 1.428; O 0.715 1.351 -0.722; C -2.600 -0.200 1.443; N -1.838 0.446 0.400; C -2.609 1.384 -0.382; H -1.959 -0.839 2.050; H -3.407 -0.814 1.023; H -3.057 0.549 2.101; H -3.417 0.878 -0.926; H -3.066 2.139 0.269; H -1.976 1.898 -1.105; C 0.031 -1.240 -2.711; N 0.049 -1.446 -1.282; C 0.005 -2.838 -0.899; H -0.907 -1.600 -3.153; H 0.141 -0.183 -2.950; H 0.856 -1.786 -3.185; H 0.095 -2.944 0.182; H -0.935 -3.308 -1.217; H 0.830 -3.389 -1.366"}}, {"species": "MoO2(NMe2)", "name": "(dimethylamido)dioxomolybdenum", "formula": "C2H6MoNO2", "spin": "doublet", "⟨S²⟩_in_ωB97M-V": 0.757, "starts_relaxed": {"by the learned potential": 24, "by DFT, until clearly higher": 1}, "in_PBE0-D3(BJ)": {"bonds_to_the_centre": [{"ligand": "O", "count": 2, "distances_Å": {"Mo–O": 1.69}, "bond_order": 1.79, "relaxed_force_constant_N_per_m": 772, "ligand's_intrinsic_charge_e": -0.62}, {"ligand": "NMe2", "count": 1, "distances_Å": {"Mo–N": 1.925}, "bond_order": 1.03, "relaxed_force_constant_N_per_m": 378, "ligand's_intrinsic_charge_e": -0.17}], "angles_degrees": {"N–Mo–O": [118], "O–Mo–O": [118]}, "centre's_charge_e": {"intrinsic": 1.41, "Bader": 2.14}, "centre's_intrinsic_spin_population": 1.04, "dipole_moment_D": 5.43, "highest_filled_level_eV": -6.53, "orbital_gap_eV": 3.8, "zero_point_energy_kJ_per_mol": 231.4, "entropy_at_298_K_J_per_mol_K": 379, "strongest_harmonic_infrared_bands_[cm⁻¹,km/mol]": [[979, 283], [1004, 137], [1020, 85], [3016, 94], [3072, 36]], "atoms_Å": "Mo 0.000 0.000 0.000; O -0.925 -1.168 0.798; O -0.714 0.835 -1.285; C 2.789 0.510 -0.909; N 1.915 -0.187 0.013; C 2.617 -1.161 0.825; H 3.298 -0.202 -1.569; H 2.225 1.211 -1.523; H 3.554 1.066 -0.357; H 3.123 -1.898 0.191; H 1.926 -1.686 1.484; H 3.375 -0.664 1.439"}}, {"species": "NMe2", "name": "dimethylaminyl radical", "formula": "C2H6N", "smiles": "C[N]C", "spin": "doublet", "⟨S²⟩_in_ωB97M-V": 0.754}], "run_times": ["search over shapes, conformers and spins, with the learned potential OrbMol-v2, 3 runs (9 to 21 atoms): 11 to 158 s each on 4 vCPUs (AMD EPYC).", "PBE0-D3(BJ) relaxations and vibrations, in the DFT code (21 atoms): 337 s on 8 vCPUs (AMD EPYC).", "single points in four functionals, with PBE0's charges and bond orders, in the DFT code (21 atoms): 116 s on 8 vCPUs (AMD EPYC).", "PBE0-D3(BJ) relaxations and vibrations, in the DFT code, 2 runs (9 to 12 atoms): 16 to 274 s each on 4 vCPUs (AMD EPYC).", "single points in four functionals, with PBE0's charges and bond orders, in the DFT code, 2 runs (9 to 12 atoms): 31 to 137 s each on 4 vCPUs (AMD EPYC).", "PBE0 single points without and with spin–orbit coupling, in the DFT code (21 atoms): 28 s on 8 vCPUs (AMD EPYC).", "CCSD(T) in a triple-zeta basis, and MP2 in a quadruple-zeta one, in the DFT code (21 atoms): 498 s on 32 vCPUs (AMD EPYC).", "PBE0 single points without and with spin–orbit coupling, in the DFT code, 2 runs (9 to 12 atoms): 23 to 86 s each on 4 vCPUs (AMD EPYC).", "CCSD(T) in a triple-zeta basis, and MP2 in a quadruple-zeta one, in the DFT code (12 atoms): 608 s on 16 vCPUs (AMD EPYC).", "CCSD(T) in a triple-zeta basis, and MP2 in a quadruple-zeta one, in the DFT code (9 atoms): 28 s on 8 vCPUs (AMD EPYC).", "PBE0-D3(BJ) single points of the two unrelaxed fragments, in the DFT code (12 atoms): 15 s on 8 vCPUs (AMD EPYC)."]}